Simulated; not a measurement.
{"formula": "RbMgCoCl5", "space_group": "C2/c", "property": "magnetic ground state among collinear orders", "method": {"name": "r²SCAN+U+rVV10 (U = 2.3 eV on Co)", "program": "dft", "known_error": "On oxides and halides with a U in our tests, it told rightly whether a magnet has a net moment or is an antiferromagnet in 158 of 184, missed measured ordered moments by 0.3 μB on average, and gave an order to 10 of 11 that really have none. Its competing phases and elements may have used any of our builds. Put on one zero, their energies agreed within 0.13 meV per atom in nine of ten, but about one magnetic run in fifty ended in another state."}, "notes": ["The moments are spins alone, and a site's is that within a sphere whose radius is about 0.4 of its atom's shortest bond.", "A label such as Cl2 counts that element's sites, in the structure's order.", "In our tests on five chlorides and bromides, the gap in r²SCAN with a U was up to 1.5 eV too narrow."], "caution": "Some of these results are doubtful; see the notes after them.", "structure": {"cell": {"a": 8.58, "b": 11.482, "c": 9.053, "beta": 111.41}, "sites": [["Rb", "4e", 0, 0.3457, 0.25], ["Mg", "4a", 0, 0, 0], ["Co", "4e", 0, 0.6883, 0.25], ["Cl", "4e", 0, 0.0676, 0.25], ["Cl", "8f", 0.1094, 0.2002, 0.6039], ["Cl", "8f", 0.1931, 0.4235, 0.9401]], "relaxed_in": "r²SCAN+U+rVV10 (U = 2.3 eV on Co)", "starting_structure": "a calculated one from the Alexandria database"}, "values": {"magnetic_order": "antiferromagnetic", "kind_of_order_is_decided_in_this_method": true, "net_moment_μB_per_formula_unit": 0.0, "site_moments_μB": {"Co": [2.6, -2.6], "Cl2": [0.04, -0.04], "Cl3": [0.04, -0.04]}, "list_of_orders": [{"order": "the ground state's order (spins opposed in all of the Co–Co pairs at 5.17 Å and none at 6.26 Å)", "energy_meV_per_magnetic_atom": -0.7}, {"order": "spins opposed in none of the Co–Co pairs at 5.17 Å and all at 6.26 Å", "energy_meV_per_magnetic_atom": -0.6}, {"order": "spins opposed in half of the Co–Co pairs at 5.17 Å and half at 6.26 Å", "energy_meV_per_magnetic_atom": -0.6}, {"order": "spins opposed in all of the Co–Co pairs at 5.17 Å and half at 6.26 Å", "energy_meV_per_magnetic_atom": -0.4}, {"order": "parallel spins", "energy_meV_per_magnetic_atom": 0}]}, "ground_state": {"method": "r²SCAN+U+rVV10", "program": "dft", "energy_above_hull_meV_per_atom": 44}, "notes_on_the_results": {"notes": ["By their coarse meshes of k-points, the list's energies can be several meV off.", "The lowest orders that were compared lie within 1 meV per magnetic atom of each other, so in this method the crystal would order only below about 10 K, if at all, unless other pairs of spins couple more strongly.", "Spins are opposed in all of the Co–Co pairs at 5.17 Å and in none at 6.26 Å. The spins form alternating (100) layers, 4.0 Å apart.", "This is the lowest state found from 11 collinear starts. The list's distances and energies, per Co, are from rougher runs with fewer k-points, on the structure relaxed from parallel spins. With the full k-points, and relaxed only where that promised a gain, this state lies 0.7 meV per Co below parallel spins. Relaxing this order promised next to no gain, so its structure is the one to which the parallel start relaxed. The list leaves out further states, from −0.4 up.", "The electrons with a U may settle in several states, and this is the lowest that a search found in this cell."]}}